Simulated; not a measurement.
{"formula": "C13H20O2", "space_group": "Cc", "property": "effective masses", "method": {"name": "r²SCAN+rVV10 without spin–orbit coupling or phonons, as the bare bands' conductivity masses, averaged over each edge's carriers at 300 K", "program": "The DFT code and BoltzTraP2 26.3.1"}, "notes": ["A carrier's mass is the harmonic mean over directions.", "The distance to the next band is the least at one k-point, among the states within 0.1 eV of the edge.", "A density-of-states mass gives the effective density of states at 300 K, and can lie under the conductivity mass where a band isn't parabolic.", "The remaining notes are on the crystal's structure and ground state.", "In a crystal of molecules, the gap in r²SCAN+rVV10 was typically 35 to 45% narrower than by G₀W₀ in our tests."], "values": {"electron_mass_mₑ": 7.6, "electron_masses_by_direction_mₑ": {"at 2° from c": 3.2, "along b": 17, "at 2° from the normal to the bc plane": 47}, "electron_density_of_states_mass_mₑ": 9.4, "effective_density_of_conduction_states_at_300_K_per_cm3": 7.3e+20, "conduction_bottom_at": "Γ", "distance_to_the_next_conduction_band_eV": 0.04, "hole_mass_mₑ": 8.5, "hole_masses_by_direction_mₑ": {"at 17° from the normal to the ab plane": 3.9, "along b": 21, "at 17° from a": 22}, "hole_density_of_states_mass_mₑ": 7.3, "effective_density_of_valence_states_at_300_K_per_cm3": 4.9e+20, "valence_top_at": "Γ", "distance_to_the_next_valence_band_eV": 0.0}, "structure": {"cell": {"a": 7.607, "b": 15.07, "c": 10.067, "beta": 95.94}, "sites": [["C", "4a", 0, 0.0128, 0], ["C", "4a", 0.0161, 0.1925, 0.8211], ["C", "4a", 0.0331, 0.1528, 0.1276], ["C", "4a", 0.0758, 0.3888, 0.347], ["C", "4a", 0.082, 0.0577, 0.103], ["C", "4a", 0.089, 0.4677, 0.9815], ["C", "4a", 0.1736, 0.4441, 0.4572], ["C", "4a", 0.2087, 0.3815, 0.5785], ["C", "4a", 0.2255, 0.0191, 0.1976], ["C", "4a", 0.3235, 0.222, 0.5613], ["C", "4a", 0.3612, 0.3196, 0.5418], ["C", "4a", 0.3588, 0.4471, 0.4048], ["C", "4a", 0.3716, 0.3461, 0.3942], ["H", "4a", 0.0344, 0.0563, 0.485], ["H", "4a", 0.0391, 0.4278, 0.2566], ["H", "4a", 0.0764, 0.4273, 0.8907], ["H", "4a", 0.0896, 0.3441, 0.5947], ["H", "4a", 0.145, 0.1738, 0.8702], ["H", "4a", 0.1687, 0.4303, 0.0591], ["H", "4a", 0.1913, 0.2522, 0.179], ["H", "4a", 0.1911, 0.0205, 0.3006], ["H", "4a", 0.2033, 0.2021, 0.4997], ["H", "4a", 0.2487, 0.4188, 0.67], ["H", "4a", 0.2529, 0.0495, 0.672], ["H", "4a", 0.3048, 0.2091, 0.6657], ["H", "4a", 0.3465, 0.0582, 0.1963], ["H", "4a", 0.3527, 0.4787, 0.3064], ["H", "4a", 0.4329, 0.1811, 0.535], ["H", "4a", 0.4579, 0.1435, 0.8784], ["H", "4a", 0.4568, 0.0236, 0.5127], ["H", "4a", 0.5088, 0.2351, 0.319], ["H", "4a", 0.5051, 0.3415, 0.7329], ["H", "4a", 0.5023, 0.3316, 0.2182], ["O", "4a", 0.1809, 0.2074, 0.1085], ["O", "4a", 0.2032, 0.3223, 0.3193]], "relaxed_in": "r²SCAN+rVV10", "starting_structure": "a measured one from the Crystallography Open Database"}, "ground_state": {"method": "r²SCAN+rVV10", "program": "dft", "energy_above_hull_meV_per_atom": 128, "magnetic_order": "none"}, "notes_on_the_results": {"on_the_method": {"known_error": "We have no test on crystals of molecules or on bands as narrow as its electrons' and holes', whose masses depend strongly on the functional, and whose real carriers often hop as small polarons."}}, "run_times": {"this_property": ["r²SCAN+rVV10 single point with band energies, 5 runs (70 atoms, 18 k-points): from 12 s (bands at 33 k-points) to 4.0 min (bands at 320 k-points) on 16 vCPUs, summing to 8.0 min.", "BoltzTraP2, band interpolation and Boltzmann transport (70 atoms, 5 bands, 310 irreducible k-points): 3 s on 4 vCPUs (AMD EPYC).", "Together these used 2.1 vCPU-hours."]}}